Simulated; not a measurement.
{"series": "Wet etching by water, with 3 further water molecules: Si–CH₂SiH₃, with OH or F on the centre", "what_changes": "the number of F groups on the centre", "about": "These values are gathered from the members' own records, and the series may have further members that aren't given here. A pair of members is compared in the methods that have both. The methods disagree on it if two put it in opposite orders, each by more than any stated margin, and it's otherwise too close to tell if one is within that margin. Signs are counted likewise. A percentage is null where the mean size is within the margin. Agreement between methods doesn't show that they're right.", "quantities": [{"quantity": "the free-energy barrier at 25 °C, in kJ/mol, as the largest rise from the separate reactants, their complex or an intermediate", "methods_and_checks": ["Each cluster is a free molecule, whose name gives the bond that breaks after a dash, or as atoms 1 and 2 of its SMILES, and one step's rate isn't a film's etch rate. The functionals' values are def2-TZVPD single points by PySCF 2.15.1, in SMD water unless another continuum is named, on B3LYP-D4's structures, which a learned potential proposed, and with B3LYP-D4's vibrations. Any CCSD(T) is Psi4 1.11's DLPNO, with MP2's correction to the basis limit and ωB97M-V's solvation. The separate reactants are the cluster alone, and the etchant with its waters, each at 1 mol/L but for water, which is pure. Every method's barrier is along the path whose top is the lowest found by ωB97M-V, though it may start from a minimum beside that path, and every method's highest free energy is on that same path, which needn't be the lowest by the other methods. These calculations missed their check against measurements. ωB97M-V's barriers are 13 kJ/mol (17%) off on average for molecules in water, and order 49 of 53 clearly different pairs rightly, but its differences are about as far off as the measured ones are large. Against films' etch rates it's 27 kJ/mol (30%) off for Si, Ge and their compounds, and 44 (54%) too low for metals' oxides. It orders only 24 of 35 clear pairs of films rightly, and wrongly makes nitride faster than silica in dilute HF, and Ge slower than Si in H₂O₂."], "members": [{"member": "Si(OH)₃–CH₂SiH₃", "note": "Associative.", "ωB97M-V": 183.2, "PBE0-D3(BJ)": 175.5, "r²SCAN-D4": 166.6, "LC-ωPBE-D3(BJ)": 193.3, "CCSD(T)": 194.1, "ωB97M-V in C-PCM": 191.3}, {"member": "Si(OH)₂F–CH₂SiH₃", "note": "Associative.", "ωB97M-V": 171.8, "PBE0-D3(BJ)": 165.7, "r²SCAN-D4": 152.6, "LC-ωPBE-D3(BJ)": 171.5, "CCSD(T)": 184.9, "ωB97M-V in C-PCM": 176.5}, {"member": "Si(OH)F₂–CH₂SiH₃", "note": "Associative.", "ωB97M-V": 160.2, "PBE0-D3(BJ)": 158.8, "r²SCAN-D4": 143.6, "LC-ωPBE-D3(BJ)": 159.3, "CCSD(T)": 174.1, "ωB97M-V in C-PCM": 168.0}, {"member": "SiF₃–CH₂SiH₃", "note": "Associative.", "ωB97M-V": 150.2, "PBE0-D3(BJ)": 146.0, "r²SCAN-D4": 131.9, "LC-ωPBE-D3(BJ)": 147.8, "CCSD(T)": 164.6, "ωB97M-V in C-PCM": 157.9}], "agreement": {"margin": 4.0, "all methods": {"on_each_member's_sign": {"agree": 4, "disagree": 0}, "on_each_pair's_order": {"agree": 6, "disagree": 0}}, "PBE0-D3(BJ) against ωB97M-V": {"on_each_member's_sign": {"agree": 4, "disagree": 0}, "on_each_pair's_order": {"agree": 6, "disagree": 0}, "mean_difference": -4.85, "mean_absolute_difference_as_percent_of_the_mean_size": 2.9, "mean_absolute_difference_in_changes_between_members_as_percent_of_their_mean_size": 18.8}, "r²SCAN-D4 against ωB97M-V": {"on_each_member's_sign": {"agree": 4, "disagree": 0}, "on_each_pair's_order": {"agree": 6, "disagree": 0}, "mean_difference": -17.7, "mean_absolute_difference_as_percent_of_the_mean_size": 10.6, "mean_absolute_difference_in_changes_between_members_as_percent_of_their_mean_size": 8.6}, "LC-ωPBE-D3(BJ) against ωB97M-V": {"on_each_member's_sign": {"agree": 4, "disagree": 0}, "on_each_pair's_order": {"agree": 6, "disagree": 0}, "mean_difference": 1.63, "mean_absolute_difference_as_percent_of_the_mean_size": 2.1, "mean_absolute_difference_in_changes_between_members_as_percent_of_their_mean_size": 34.4}, "CCSD(T) against ωB97M-V": {"on_each_member's_sign": {"agree": 4, "disagree": 0}, "on_each_pair's_order": {"agree": 6, "disagree": 0}, "mean_difference": 13.1, "mean_absolute_difference_as_percent_of_the_mean_size": 7.9, "mean_absolute_difference_in_changes_between_members_as_percent_of_their_mean_size": 10.2}, "ωB97M-V in C-PCM against ωB97M-V": {"on_each_member's_sign": {"agree": 4, "disagree": 0}, "on_each_pair's_order": {"agree": 6, "disagree": 0}, "mean_difference": 7.08, "mean_absolute_difference_as_percent_of_the_mean_size": 4.3, "mean_absolute_difference_in_changes_between_members_as_percent_of_their_mean_size": 9.3}}}, {"quantity": "the path's highest free energy above the separate reactants at 25 °C, in kJ/mol", "methods_and_checks": ["Each cluster is a free molecule, whose name gives the bond that breaks after a dash, or as atoms 1 and 2 of its SMILES, and one step's rate isn't a film's etch rate. The functionals' values are def2-TZVPD single points by PySCF 2.15.1, in SMD water unless another continuum is named, on B3LYP-D4's structures, which a learned potential proposed, and with B3LYP-D4's vibrations. Any CCSD(T) is Psi4 1.11's DLPNO, with MP2's correction to the basis limit and ωB97M-V's solvation. The separate reactants are the cluster alone, and the etchant with its waters, each at 1 mol/L but for water, which is pure. Every method's barrier is along the path whose top is the lowest found by ωB97M-V, though it may start from a minimum beside that path, and every method's highest free energy is on that same path, which needn't be the lowest by the other methods. These calculations missed their check against measurements. ωB97M-V's barriers are 13 kJ/mol (17%) off on average for molecules in water, and order 49 of 53 clearly different pairs rightly, but its differences are about as far off as the measured ones are large. Against films' etch rates it's 27 kJ/mol (30%) off for Si, Ge and their compounds, and 44 (54%) too low for metals' oxides. It orders only 24 of 35 clear pairs of films rightly, and wrongly makes nitride faster than silica in dilute HF, and Ge slower than Si in H₂O₂."], "members": [{"member": "Si(OH)₃–CH₂SiH₃", "ωB97M-V": 183.2, "PBE0-D3(BJ)": 175.5, "r²SCAN-D4": 166.6, "LC-ωPBE-D3(BJ)": 193.3, "CCSD(T)": 194.1, "ωB97M-V in C-PCM": 191.3}, {"member": "Si(OH)₂F–CH₂SiH₃", "ωB97M-V": 171.8, "PBE0-D3(BJ)": 165.7, "r²SCAN-D4": 152.6, "LC-ωPBE-D3(BJ)": 171.5, "CCSD(T)": 184.9, "ωB97M-V in C-PCM": 176.5}, {"member": "Si(OH)F₂–CH₂SiH₃", "ωB97M-V": 160.2, "PBE0-D3(BJ)": 158.8, "r²SCAN-D4": 143.6, "LC-ωPBE-D3(BJ)": 159.3, "CCSD(T)": 174.1, "ωB97M-V in C-PCM": 168.0}, {"member": "SiF₃–CH₂SiH₃", "ωB97M-V": 150.2, "PBE0-D3(BJ)": 146.0, "r²SCAN-D4": 131.9, "LC-ωPBE-D3(BJ)": 147.8, "CCSD(T)": 164.6, "ωB97M-V in C-PCM": 157.9}], "agreement": {"margin": 4.0, "all methods": {"on_each_member's_sign": {"agree": 4, "disagree": 0}, "on_each_pair's_order": {"agree": 6, "disagree": 0}}, "PBE0-D3(BJ) against ωB97M-V": {"on_each_member's_sign": {"agree": 4, "disagree": 0}, "on_each_pair's_order": {"agree": 6, "disagree": 0}, "mean_difference": -4.85, "mean_absolute_difference_as_percent_of_the_mean_size": 2.9, "mean_absolute_difference_in_changes_between_members_as_percent_of_their_mean_size": 18.8}, "r²SCAN-D4 against ωB97M-V": {"on_each_member's_sign": {"agree": 4, "disagree": 0}, "on_each_pair's_order": {"agree": 6, "disagree": 0}, "mean_difference": -17.7, "mean_absolute_difference_as_percent_of_the_mean_size": 10.6, "mean_absolute_difference_in_changes_between_members_as_percent_of_their_mean_size": 8.6}, "LC-ωPBE-D3(BJ) against ωB97M-V": {"on_each_member's_sign": {"agree": 4, "disagree": 0}, "on_each_pair's_order": {"agree": 6, "disagree": 0}, "mean_difference": 1.63, "mean_absolute_difference_as_percent_of_the_mean_size": 2.1, "mean_absolute_difference_in_changes_between_members_as_percent_of_their_mean_size": 34.4}, "CCSD(T) against ωB97M-V": {"on_each_member's_sign": {"agree": 4, "disagree": 0}, "on_each_pair's_order": {"agree": 6, "disagree": 0}, "mean_difference": 13.1, "mean_absolute_difference_as_percent_of_the_mean_size": 7.9, "mean_absolute_difference_in_changes_between_members_as_percent_of_their_mean_size": 10.2}, "ωB97M-V in C-PCM against ωB97M-V": {"on_each_member's_sign": {"agree": 4, "disagree": 0}, "on_each_pair's_order": {"agree": 6, "disagree": 0}, "mean_difference": 7.08, "mean_absolute_difference_as_percent_of_the_mean_size": 4.3, "mean_absolute_difference_in_changes_between_members_as_percent_of_their_mean_size": 9.3}}}, {"quantity": "the free energy of the whole reaction with the neutral reagent, between separate molecules with no explicit water at 25 °C, in kJ/mol", "methods_and_checks": ["Each cluster is a free molecule, whose name gives the bond that breaks after a dash, or as atoms 1 and 2 of its SMILES, and one step's rate isn't a film's etch rate. The functionals' values are def2-TZVPD single points by PySCF 2.15.1, in SMD water unless another continuum is named, on B3LYP-D4's structures, which a learned potential proposed, and with B3LYP-D4's vibrations. Any CCSD(T) is Psi4 1.11's DLPNO, with MP2's correction to the basis limit and ωB97M-V's solvation. The separate reactants are the cluster alone, and the etchant with its waters, each at 1 mol/L but for water, which is pure.", "Against eight measured equilibria, ωB97M-V's net reactions are 28 kJ/mol (109%) too favourable for the four in which HF replaces a borate's OH, and 6 (47%) off on average for the rest."], "members": [{"member": "Si(OH)₃–CH₂SiH₃", "ωB97M-V": -95.7, "PBE0-D3(BJ)": -90.2, "r²SCAN-D4": -100.4, "LC-ωPBE-D3(BJ)": -89.5, "CCSD(T)": -96.1, "ωB97M-V in C-PCM": -101.7}, {"member": "Si(OH)₂F–CH₂SiH₃", "ωB97M-V": -90.7, "PBE0-D3(BJ)": -85.3, "r²SCAN-D4": -95.6, "LC-ωPBE-D3(BJ)": -84.2, "CCSD(T)": -92.0, "ωB97M-V in C-PCM": -96.8}, {"member": "Si(OH)F₂–CH₂SiH₃", "ωB97M-V": -88.8, "PBE0-D3(BJ)": -83.5, "r²SCAN-D4": -93.7, "LC-ωPBE-D3(BJ)": -82.4, "CCSD(T)": -90.6, "ωB97M-V in C-PCM": -95.6}, {"member": "SiF₃–CH₂SiH₃", "ωB97M-V": -81.6, "PBE0-D3(BJ)": -76.3, "r²SCAN-D4": -86.6, "LC-ωPBE-D3(BJ)": -75.0, "CCSD(T)": -84.2, "ωB97M-V in C-PCM": -88.9}], "agreement": {"margin": 4.0, "all methods": {"on_each_member's_sign": {"agree": 4, "disagree": 0}, "on_each_pair's_order": {"agree": 5, "disagree": 0, "too_close_to_tell": 1}}, "PBE0-D3(BJ) against ωB97M-V": {"on_each_member's_sign": {"agree": 4, "disagree": 0}, "on_each_pair's_order": {"agree": 5, "disagree": 0, "too_close_to_tell": 1}, "mean_difference": 5.38, "mean_absolute_difference_as_percent_of_the_mean_size": 6.0, "mean_absolute_difference_in_changes_between_members_as_percent_of_their_mean_size": 1.6}, "r²SCAN-D4 against ωB97M-V": {"on_each_member's_sign": {"agree": 4, "disagree": 0}, "on_each_pair's_order": {"agree": 5, "disagree": 0, "too_close_to_tell": 1}, "mean_difference": -4.88, "mean_absolute_difference_as_percent_of_the_mean_size": 5.5, "mean_absolute_difference_in_changes_between_members_as_percent_of_their_mean_size": 2.0}, "LC-ωPBE-D3(BJ) against ωB97M-V": {"on_each_member's_sign": {"agree": 4, "disagree": 0}, "on_each_pair's_order": {"agree": 5, "disagree": 0, "too_close_to_tell": 1}, "mean_difference": 6.42, "mean_absolute_difference_as_percent_of_the_mean_size": 7.2, "mean_absolute_difference_in_changes_between_members_as_percent_of_their_mean_size": 2.9}, "CCSD(T) against ωB97M-V": {"on_each_member's_sign": {"agree": 4, "disagree": 0}, "on_each_pair's_order": {"agree": 5, "disagree": 0, "too_close_to_tell": 1}, "mean_difference": -1.52, "mean_absolute_difference_as_percent_of_the_mean_size": 1.7, "mean_absolute_difference_in_changes_between_members_as_percent_of_their_mean_size": 16.1}, "ωB97M-V in C-PCM against ωB97M-V": {"on_each_member's_sign": {"agree": 4, "disagree": 0}, "on_each_pair's_order": {"agree": 5, "disagree": 0, "too_close_to_tell": 1}, "mean_difference": -6.55, "mean_absolute_difference_as_percent_of_the_mean_size": 7.3, "mean_absolute_difference_in_changes_between_members_as_percent_of_their_mean_size": 10.4}}}]}